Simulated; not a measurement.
{"formula": "Ag4Te3S8", "space_group": "R-3m", "property": "Bader charges", "method": {"name": "r²SCAN, with Bader's analysis of the density", "program": "our DFT code", "known_error": "In our tests on over 100 crystals, our DFT code's and VASP's mean charges of an element differed by 0.01 e in the median, and by about 0.3 e at most, in perchlorates, where our DFT code's match a calculation with all the electrons."}, "notes": ["Sites are numbered by element in the order of the structure's list, and are given only where an element's atoms differ by 0.05 e or more.", "A Bader charge is not an oxidation state: in a salt it's usually smaller, and in an alloy it also counts how the atoms share the space.", "Our own script averages the atoms' charges, and gives any maximum of the density on a bond between two like atoms of a non-metal or metalloid to those atoms.", "Electrons between the atoms, as in an electride, count as an atom's unless the density has a maximum there.", "The values leave out spin–orbit coupling.", "The remaining notes are on the crystal's structure and ground state.", "r²SCAN puts Cu's and Ag's filled d levels too high, so such a compound's gap is typically 0.6 to 1.1 eV too narrow, and can close."], "structure": {"cell": {"a": 7.766, "c": 20.049}, "sites": [["Ag", "3a", 0, 0, 0], ["Ag", "3b", 0, 0, 0.5], ["Ag", "6c", 0, 0, 0.3644], ["Te", "9d", 0.5, 0, 0.5], ["S", "6c", 0, 0, 0.2425], ["S", "18h", 0.1569, 0.8431, 0.0881]], "relaxed_in": "r²SCAN", "starting_structure": "a calculated one from the Alexandria database"}, "values": {"mean_charges_e": {"Ag": 0.47, "Te": 1.24, "S": -0.7}, "charges_of_unlike_sites_e": {"Ag1": 0.51, "Ag2": 0.42, "Ag3": 0.48, "S1": -0.66, "S2": -0.72}, "mean_basin_volumes_Å3": {"Ag": 20.6, "Te": 20.2, "S": 25.7}}, "ground_state": {"method": "r²SCAN", "program": "our DFT code", "energy_above_hull_meV_per_atom": 117, "magnetic_order": "none"}, "run_times": {"this_property": ["Our DFT code, r²SCAN single point with Bader charges (15 atoms, 320 k-points): 15 s on 16 vCPUs (AMD EPYC)."]}}